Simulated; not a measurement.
{"material": "amorphous SiO₂/largely crystalline HfO₂ with an oxide layer of 75% W and 25% Ce", "family": "dipole layers between amorphous silica and largely crystalline hafnia", "design": {"dopant": "W", "codopant": "Ce", "share": 25}, "added_cations_1e14_per_cm2": {"Ce": 1.81, "W": 5.44}, "method": "Learned potentials made this structure. NEP89 quenched the two films, and PET-MAD relaxed them, and then, with every mass set to 25 u, melted the middle of the stack at 5000 K, held it at 3200 K for 4.5 ps, cooled it to 1400 K in 9 ps and then to 100 K, and relaxed it. r²SCAN at 500 eV (PAW, Γ point, dipole correction) then relaxed it for up to 12 steps, towards 0.12 eV/Å. Atoms tagged 0 stayed where the potentials put them, and those tagged 2 moved as one body. The undoped stacks' and crystalline oxides' values were calculated beforehand in the DFT code, with the same PAW files. A threshold shift is the vacuum step of a blank, which is the same stack with a layer of HfO₂, less this stack's.", "check_against_measurements": "This method missed its check: for six elements, differences between mean shifts were 0.32 V off, where 0.25 was allowed and predicting no change gives 0.44. That supports a large change's direction, and not its size. The other quantities are unchecked. No measured shift was compared for Ce. No measured shift was compared for W.", "limits": "There is no silicon channel, gate metal or fixed charge, and the layer was put at the interface by hand. The potentials have no explicit long-range electrostatics. PET-MAD's energies favour large dipoles more than r²SCAN's do, so it probably exaggerates differences between layers. The slab's free faces can set its gap. The melt's height is fixed by an assumed volume for each oxide, which the added thickness mostly repeats.", "note": "This is one small glass. Its step scatters from glass to glass by 0.6 to 1.2 V, depending on the layer, so only the mean of many is a prediction. A state's shares are as the DFT code divides it among the atoms, and another division would give other shares.", "zero_of_the_shifts": "The blank only adds HfO₂ to HfO₂, which should shift nothing, yet its vacuum step lies 0.26 ± 0.05 V from that of the stack with no layer, for an unknown cause. So the zero of these shifts is unsure by about that much, and those from the blank were mostly more negative than the measured ones.", "threshold_shift_of_all_cells_V": {"mean": -0.38, "standard_error": 0.066, "cells": 123, "mean_from_the_stack_with_no_layer": -0.108}, "r2SCAN": {"vacuum_step_hafnia_less_silica_eV": -1.617, "slab_gap_eV": 1.623, "highest_filled_state_shares": {"O": 0.93, "Si": 0.0, "Hf": 0.04, "W": 0.01, "Ce": 0.02}, "lowest_empty_state_shares": {"O": 0.03, "Si": 0.0, "Hf": 0.0, "W": 0.0, "Ce": 0.96}, "threshold_shift_V": 0.85, "largest_force_left_eV_per_angstrom": 0.104, "dopants": {"Ce": {"effective_coordination_number": 4.32, "oxygen_bond_angstrom": 2.208, "share_of_its_oxygens_on_Si": 0.2, "share_of_its_oxygens_on_Hf": 0.7}, "W": {"effective_coordination_number": 4.82, "oxygen_bond_angstrom": 1.861, "share_of_its_oxygens_on_Si": 0.07, "share_of_its_oxygens_on_Hf": 0.76}}, "Si_O_Si_bridges": 46, "oxygens_on_one_Si": 4, "O_O_bonds": 0}, "structure_from_the_learned_potentials": {"cell_angstrom": [10.5, 10.5, 31.0], "elements": "O Si Si O O Si Si O O Si O O O O O O Si Si O O O O O Si O O O O O Si O O Si Si Si O O O O O Si O Si O O Si O Si O O O O O O Si Si Si O Si O Si O O O O O Si Si Si O O O O O Hf O O O O O Hf O Hf O Hf O O O O Hf O O O O O Hf O Hf Hf O Hf O O Hf Hf O O O O Hf O O Hf O O Hf Hf O Hf Hf O Hf Hf O O O Hf O O O O Hf O Hf O O Hf Hf O O O O O O O O O O O W W O W O O O O O O O O O O W Ce O O O Ce W O O W O", "tags": "100010010110110111110011000011111010011100101100100110011100101100100111222212212121221211222221122221211212112212211212111111212112211222111111111111111111111111111111111111", "positions_angstrom": [[1.2, 3.767, 11.031], [0.858, 0.258, 6.881], [0.683, 7.931, 6.533], [0.767, 7.976, 8.163], [6.92, 2.607, 12.837], [5.648, 7.048, 6.787], [1.409, 3.101, 6.946], [8.184, 2.47, 19.605], [6.904, 7.275, 5.735], [2.806, 1.477, 12.262], [8.676, 7.499, 11.466], [8.52, 2.298, 8.408], [4.322, 2.092, 12.458], [5.887, 0.124, 12.257], [2.857, 6.079, 8.253], [2.626, 10.4, 12.543], [1.299, 5.235, 11.724], [5.849, 1.709, 11.987], [10.268, 5.667, 11.791], [2.079, 8.972, 10.333], [10.346, 3.455, 6.688], [1.143, 9.414, 5.999], [7.8, 1.863, 16.333], [9.54, 8.859, 11.521], [4.306, 6.373, 6.132], [8.108, 4.556, 7.187], [7.948, 8.412, 7.82], [8.141, 2.042, 5.935], [8.275, 9.816, 11.922], [7.61, 2.59, 9.746], [7.908, 4.909, 12.061], [1.941, 6.201, 10.59], [4.631, 7.227, 12.058], [8.178, 8.204, 6.199], [6.717, 9.489, 11.473], [1.36, 10.481, 8.404], [1.685, 6.778, 6.005], [2.579, 1.683, 10.659], [6.536, 9.458, 9.844], [1.037, 3.963, 14.96], [8.206, 0.493, 6.489], [6.148, 6.028, 7.936], [8.305, 3.344, 12.367], [6.993, 0.261, 7.584], [2.204, 5.317, 13.05], [2.073, 9.004, 11.952], [1.627, 2.932, 8.533], [8.802, 3.104, 7.012], [10.003, 9.344, 10.039], [5.395, 8.51, 7.517], [6.852, 3.969, 9.438], [8.718, 2.702, 10.925], [4.489, 6.496, 10.591], [9.749, 0.4, 7.003], [2.838, 5.842, 6.659], [2.243, 3.11, 9.995], [8.812, 5.932, 11.162], [5.966, 8.147, 11.959], [6.639, 9.308, 8.252], [1.596, 1.596, 6.313], [0.451, 2.736, 14.123], [2.412, 4.269, 6.373], [3.216, 7.956, 12.438], [6.354, 1.761, 10.403], [9.667, 7.594, 6.01], [8.064, 9.692, 5.494], [3.27, 5.762, 9.79], [0.899, 9.18, 9.254], [7.376, 5.182, 8.504], [8.47, 5.848, 9.55], [9.576, 3.132, 13.338], [3.506, 4.147, 9.889], [4.523, 6.478, 23.695], [4.192, 8.227, 25.506], [3.044, 9.978, 25.08], [7.001, 4.728, 25.459], [3.152, 8.315, 21.583], [9.446, 8.231, 25.503], [7.044, 9.981, 23.5], [4.013, 6.309, 20.647], [0.38, 1.228, 23.973], [5.854, 9.977, 19.952], [5.637, 4.727, 23.981], [5.959, 8.248, 21.886], [3.047, 2.977, 25.077], [1.749, 4.733, 25.456], [3.107, 1.187, 21.536], [7.05, 6.472, 23.498], [9.818, 1.002, 18.212], [7.237, 9.921, 21.403], [4.52, 2.978, 23.687], [4.518, 9.98, 23.695], [9.771, 6.481, 23.69], [1.748, 1.228, 25.446], [9.445, 4.733, 25.506], [2.055, 9.987, 21.362], [3.114, 2.794, 19.604], [8.3, 6.478, 25.083], [5.635, 1.23, 23.984], [9.443, 1.224, 25.501], [8.298, 2.979, 25.088], [9.007, 7.988, 18.305], [1.795, 2.982, 23.493], [1.686, 3.125, 21.279], [5.784, 6.288, 17.827], [7.05, 2.978, 23.502], [8.237, 4.682, 20.963], [9.771, 2.982, 23.698], [0.55, 1.283, 21.768], [1.117, 5.685, 17.946], [9.764, 9.978, 23.685], [7.004, 8.228, 25.452], [9.934, 8.408, 19.921], [1.795, 9.975, 23.492], [1.799, 6.477, 23.493], [7.126, 3.015, 21.391], [7.253, 6.42, 21.392], [4.189, 1.232, 25.505], [4.668, 8.285, 20.173], [3.047, 6.477, 25.081], [5.358, 8.649, 14.95], [4.562, 1.146, 20.108], [1.949, 6.511, 21.302], [2.079, 3.971, 17.393], [0.722, 4.824, 21.914], [0.628, 8.146, 21.756], [0.386, 4.732, 23.978], [4.525, 4.791, 18.455], [1.751, 8.23, 25.45], [6.331, 6.92, 19.709], [9.965, 5.543, 19.276], [8.298, 9.977, 25.082], [7.001, 1.232, 25.46], [9.103, 7.784, 16.381], [2.278, 1.042, 17.113], [4.191, 4.724, 25.5], [0.384, 8.232, 23.975], [5.633, 8.229, 23.981], [7.887, 7.345, 14.409], [5.956, 1.174, 21.809], [0.066, 2.857, 19.912], [8.53, 1.306, 21.676], [5.834, 4.803, 21.793], [4.4, 7.81, 18.192], [0.56, 10.191, 19.936], [3.853, 3.018, 15.791], [2.416, 6.595, 16.644], [2.158, 4.982, 19.846], [3.331, 4.144, 21.845], [6.144, 7.144, 14.82], [9.273, 1.032, 16.481], [5.071, 6.335, 13.366], [9.758, 1.199, 20.234], [8.644, 10.129, 19.943], [1.327, 7.441, 19.286], [10.488, 1.561, 15.18], [7.389, 4.896, 18.205], [0.461, 8.797, 12.384], [8.47, 8.036, 21.304], [5.192, 5.85, 15.87], [0.7, 8.839, 16.735], [5.516, 3.053, 20.173], [7.061, 7.309, 16.659], [4.197, 4.479, 20.259], [2.45, 8.846, 17.471], [3.312, 9.917, 19.612], [8.857, 9.869, 16.003], [1.681, 2.174, 13.204], [2.867, 4.997, 15.115], [3.247, 2.472, 17.388], [10.223, 6.213, 16.594], [9.678, 3.543, 17.444], [8.872, 4.154, 18.847], [4.715, 1.632, 18.095]]}, "structure_after_r2SCAN": {"cell_angstrom": [10.5, 10.5, 31.0], "elements": "O Si Si O O Si Si O O Si O O O O O O Si Si O O O O O Si O O O O O Si O O Si Si Si O O O O O Si O Si O O Si O Si O O O O O O Si Si Si O Si O Si O O O O O Si Si Si O O O O O Hf O O O O O Hf O Hf O Hf O O O O Hf O O O O O Hf O Hf Hf O Hf O O Hf Hf O O O O Hf O O Hf O O Hf Hf O Hf Hf O Hf Hf O O O Hf O O O O Hf O Hf O O Hf Hf O O O O O O O O O O O W W O W O O O O O O O O O O W Ce O O O Ce W O O W O", "tags": "100010010110110111110011000011111010011100101100100110011100101100100111222212212121221211222221122221211212112212211212111111212112211222111111111111111111111111111111111111", "positions_angstrom": [[1.124, 3.689, 11.009], [0.858, 0.258, 6.881], [0.683, 7.931, 6.533], [0.767, 7.976, 8.163], [6.75, 2.625, 12.778], [5.648, 7.048, 6.787], [1.409, 3.101, 6.946], [7.709, 1.944, 19.417], [6.904, 7.275, 5.735], [2.706, 1.38, 12.244], [8.662, 7.46, 11.462], [8.52, 2.298, 8.408], [4.204, 2.033, 12.428], [5.855, 0.113, 12.222], [2.857, 6.079, 8.253], [2.593, 10.307, 12.551], [1.243, 5.137, 11.728], [5.73, 1.686, 11.922], [10.228, 5.607, 11.814], [2.076, 8.927, 10.325], [10.346, 3.455, 6.688], [1.143, 9.414, 5.999], [7.646, 1.594, 16.107], [9.517, 8.823, 11.503], [4.306, 6.373, 6.132], [8.108, 4.556, 7.187], [7.948, 8.412, 7.82], [8.141, 2.042, 5.935], [8.25, 9.769, 11.933], [7.537, 2.55, 9.704], [7.863, 4.867, 12.027], [1.917, 6.116, 10.622], [4.604, 7.171, 11.956], [8.178, 8.204, 6.199], [6.692, 9.465, 11.469], [1.36, 10.481, 8.404], [1.685, 6.778, 6.005], [2.49, 1.6, 10.643], [6.547, 9.454, 9.841], [0.716, 3.717, 14.943], [8.206, 0.493, 6.489], [6.148, 6.028, 7.936], [8.168, 3.284, 12.316], [6.993, 0.261, 7.584], [2.105, 5.125, 13.081], [2.048, 8.915, 11.94], [1.627, 2.932, 8.533], [8.802, 3.104, 7.012], [9.998, 9.344, 10.041], [5.395, 8.51, 7.517], [6.852, 3.969, 9.438], [8.611, 2.606, 10.91], [4.466, 6.494, 10.48], [9.749, 0.4, 7.003], [2.838, 5.842, 6.659], [2.205, 3.051, 10.004], [8.789, 5.893, 11.159], [5.908, 8.128, 11.926], [6.639, 9.308, 8.252], [1.596, 1.596, 6.313], [0.227, 2.482, 14.065], [2.412, 4.269, 6.373], [3.188, 7.854, 12.412], [6.232, 1.756, 10.335], [9.667, 7.594, 6.01], [8.064, 9.692, 5.494], [3.231, 5.707, 9.778], [0.899, 9.18, 9.254], [7.376, 5.182, 8.504], [8.475, 5.834, 9.545], [9.386, 2.948, 13.301], [3.468, 4.094, 9.93], [4.023, 5.84, 23.503], [3.693, 7.589, 25.314], [2.544, 9.34, 24.888], [6.502, 4.09, 25.268], [2.661, 7.668, 21.418], [8.946, 7.593, 25.311], [6.545, 9.343, 23.308], [3.499, 5.674, 20.417], [-0.119, 0.59, 23.782], [5.36, 9.334, 19.789], [5.138, 4.089, 23.789], [5.463, 7.596, 21.7], [2.548, 2.34, 24.886], [1.25, 4.095, 25.264], [2.59, 0.554, 21.342], [6.55, 5.834, 23.306], [9.428, 0.53, 18.039], [6.753, 9.292, 21.211], [4.021, 2.34, 23.495], [4.019, 9.343, 23.503], [9.272, 5.844, 23.498], [1.248, 0.59, 25.254], [8.945, 4.095, 25.314], [1.543, 9.331, 21.164], [2.628, 2.148, 19.392], [7.801, 5.84, 24.891], [5.136, 0.592, 23.793], [8.943, 0.586, 25.31], [7.799, 2.341, 24.896], [8.597, 7.665, 18.015], [1.295, 2.344, 23.302], [1.219, 2.472, 21.118], [5.396, 5.727, 17.633], [6.551, 2.341, 23.31], [7.796, 4.072, 20.836], [9.271, 2.344, 23.506], [0.052, 0.604, 21.574], [0.579, 4.981, 17.745], [9.265, 9.34, 23.493], [6.504, 7.59, 25.26], [9.44, 7.734, 19.7], [1.295, 9.337, 23.301], [1.3, 5.84, 23.301], [6.616, 2.381, 21.191], [6.755, 5.816, 21.226], [3.69, 0.595, 25.314], [4.175, 7.642, 19.992], [2.547, 5.839, 24.889], [5.163, 8.313, 14.888], [4.065, 0.495, 19.935], [1.449, 5.89, 21.106], [1.8, 3.36, 17.211], [0.271, 4.188, 21.737], [0.14, 7.513, 21.564], [-0.114, 4.094, 23.787], [4.154, 4.211, 18.247], [1.252, 7.592, 25.258], [5.877, 6.32, 19.522], [9.435, 5.245, 19.281], [7.799, 9.339, 24.89], [6.501, 0.594, 25.269], [8.817, 7.363, 16.119], [1.782, 0.387, 16.934], [3.692, 4.086, 25.309], [-0.115, 7.594, 23.783], [5.133, 7.591, 23.79], [7.657, 7.074, 14.271], [5.461, 0.553, 21.616], [-0.461, 2.303, 19.874], [8.032, 0.711, 21.489], [5.378, 4.183, 21.59], [3.992, 7.206, 17.991], [0.056, 9.548, 19.73], [3.476, 2.287, 15.601], [1.964, 5.963, 16.577], [1.654, 4.343, 19.634], [2.882, 3.51, 21.636], [5.918, 6.801, 14.697], [9.013, 0.608, 16.261], [5.044, 6.117, 13.132], [9.268, 0.578, 20.051], [8.142, 9.548, 19.751], [0.892, 6.867, 19.062], [10.276, 1.218, 15.023], [7.024, 4.311, 18.084], [0.44, 8.72, 12.36], [7.961, 7.434, 21.099], [4.762, 5.488, 15.64], [0.304, 8.289, 16.314], [4.998, 2.411, 19.985], [6.764, 6.662, 16.491], [3.671, 3.839, 20.01], [1.949, 8.164, 17.326], [2.818, 9.259, 19.448], [8.468, 9.511, 15.738], [1.54, 2.05, 13.175], [2.678, 4.465, 15.08], [2.815, 1.78, 17.183], [9.777, 5.738, 16.444], [9.588, 3.313, 17.555], [8.48, 3.698, 18.878], [4.249, 0.919, 17.928]]}, "run_times": ["melt and quench of 2 cells with the learned potential PET-MAD, 64 runs (174 atoms): 2,205 to 5,605 s each on 4 vCPUs (AMD EPYC, Intel Xeon).", "r²SCAN relaxation, 128 runs (174 atoms): 479 to 16,549 s each on 16 vCPUs (AMD EPYC, Intel Xeon).", "HSE06 single point, 4 runs (174 atoms): 662 to 1,140 s each on 16 vCPUs (AMD EPYC, Intel Xeon)."]}